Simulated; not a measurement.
{"formula": "K2Sc2SnS6", "space_group": "C2/m", "property": "spin–orbit splittings at the band edges", "method": {"name": "r²SCAN with spin–orbit coupling", "program": "dft", "known_error": "In our tests on 11 semiconductors with no atom heavier than tellurium, r²SCAN's split-off energies were typically 5% under the measured ones (in Carrier and Wei, arXiv:cond-mat/0403409), while its gaps are usually too narrow, and its spin splittings have had only one test against measurement (Sakano et al., arXiv:1205.3005)."}, "notes": ["The bands, and so the gap, were made self-consistent with spin–orbit coupling, with no atom moved.", "The crystal has an inversion, which with time reversal keeps every level twofold, so no band's spins are split.", "Coordinates of k are in the reciprocal axes of the conventional cell.", "The remaining notes are on the crystal's structure and ground state.", "The gap in r²SCAN+rVV10 is typically 20 to 30% too narrow, by our tests."], "values": {"r²SCAN_gap_without_the_coupling_eV": 1.59, "r²SCAN_gap_with_the_coupling_eV": 1.56, "valence_top_at": "Γ", "conduction_bottom_at": "near k = (0.33, 1, −0.21)", "valence_spin_splitting_meV": 0, "valence_spin_splitting_coefficient_α_eV_Å": 0, "conduction_spin_splitting_meV": 0, "conduction_spin_splitting_coefficient_α_eV_Å": 0}, "structure": {"cell": {"a": 6.482, "b": 11.248, "c": 7.751, "beta": 106.41}, "sites": [["K", "4g", 0, 0.168, 0], ["Sc", "4h", 0, 0.3326, 0.5], ["Sn", "2c", 0, 0, 0.5], ["S", "4i", 0.2644, 0, 0.3093], ["S", "8j", 0.2308, 0.1649, 0.692]], "relaxed_in": "r²SCAN+rVV10", "starting_structure": "a calculated one from the Alexandria database"}, "ground_state": {"method": "r²SCAN+rVV10", "program": "dft", "energy_above_hull_meV_per_atom": 7, "magnetic_order": "none"}, "notes_on_the_results": {"notes": ["Without the coupling, neither edge is a threefold level that lies clear of the other bands, so no split-off energy is given."]}, "run_times": {"this_property": ["r²SCAN single point, 2 runs (11 atoms): 6 s (40 k-points) and 17 s (180 k-points) on 4 vCPUs (AMD EPYC).", "r²SCAN single point with band energies (11 atoms, 40 k-points, bands at 109 k-points): 11 s on 16 vCPUs (AMD EPYC).", "r²SCAN single point with band energies (11 atoms, 40 k-points, bands at 36 k-points): 12 s on 4 vCPUs (AMD EPYC).", "r²SCAN+SOC single point with band energies (11 atoms, 40 k-points, with a search for the band edges over many further k-points): 10 s on 16 vCPUs (AMD EPYC).", "Together these used 7.9 vCPU-minutes."]}}